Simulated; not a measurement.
{"formula": "MgCoBO4", "space_group": "Pnma", "property": "refractive index and optical absorption", "method": {"name": "r²SCAN+U by independent particles, moved to HSE06's gap, without excitons, local fields, phonons or spin–orbit coupling", "program": "dft"}, "notes": ["The onsets share the error of HSE06's gap. In our tests on eight compounds of Cr, Fe, Co or Ni without moments, HSE06's gap was always wider than the measured one, by 0.5 to 2.3 eV, about as much as it lay above plain r²SCAN's.", "Coordinates of k are in the reciprocal axes of the conventional cell.", "The remaining notes are on the crystal's structure and ground state.", "In a compound of low-spin Fe, Co or Ni without moments, the gap in r²SCAN+U can be too wide as well as too narrow."], "caution": "Some of these results are doubtful; see the notes after them.", "values": {"refractive_index_at_long_wavelengths": 1.96, "electronic_permittivity": 3.85, "refractive_index_at_589_nm": 2.01, "refractive_index_at_589_nm_by_polarisation": {"along a": 1.91, "along b": 2.05, "along c": 2.07}, "birefringence_at_long_wavelengths": 0.139, "birefringence_at_589_nm": 0.16, "abbe_number": 26, "onset_of_direct_absorption_at_1_per_μm_eV": 4.58, "onset_above_band_gap_eV": 0.18, "onset_of_direct_absorption_at_10_per_μm_eV": 4.74, "direct_absorption_at_589_nm_per_μm": 0, "efficiency_of_an_ideal_solar_cell_0.5_μm_thick_by_direct_absorption_percent": 0.0}, "structure": {"cell": {"a": 9.839, "b": 5.68, "c": 4.321}, "sites": [["Mg", "4c", 0.2264, 0.25, 0.4896], ["Co", "4a", 0, 0, 0], ["B", "4c", 0.4141, 0.25, 0.9152], ["O", "4c", 0.0535, 0.25, 0.7422], ["O", "4c", 0.4174, 0.25, 0.2523], ["O", "8d", 0.15, 0.5398, 0.2777]], "relaxed_in": "r²SCAN+U (U = 2.3 eV on Co)", "starting_structure": "a guess, made by putting other elements into another crystal's structure, and relaxing or resizing it with learned potentials"}, "ground_state": {"method": "r²SCAN+U", "program": "dft", "energy_above_hull_meV_per_atom": 0, "magnetic_order": "none"}, "notes_on_the_results": {"notes": ["The shift to HSE06's gap, of 1.43 eV, is probably set by d or f levels. It would then be false for the other transitions, and this spectrum far from the real one.", "Every transition is moved up by 1.43 eV, which makes the least direct gap 4.51 eV, as in HSE06. The band gap in HSE06 is 4.40 eV, and without phonons nothing is absorbed between the two.", "The transition across r²SCAN+U's least direct gap, at a point near k = (0, 0, 0.45), is forbidden or nearly so: its Kane energy 2|p|²/m is under 0.01 eV. The first transition at that point whose mean Kane energy is 1 eV or more lies 0.85 eV higher.", "The polarisations' onsets lie close together: their spread, from where one reaches 1 per μm to where all do, is 0.06 eV.", "Up to 12 eV, the mean ε₂, smoothed by 0.1 eV, has 5 peaks, of which the lowest in energy and the most prominent are 4.8 at 5.4 eV, 5.0 at 5.8 eV, 4.4 at 6.8 eV and 4.3 at 7.2 eV.", "If this gap lies between the filled and the empty d levels of Co, HSE06 may overstate it, since in pyrite it sets such levels over 1 eV farther apart than GW does (Zhang and Jiang, 2021, Front. Chem. 9, 747972). The onsets would then be too high, and the index too low."], "on_the_method": {"known_error": "In our test on pyrite, in which so large a shift was set by d levels, this method put the edge of absorption over 1 eV too high."}}, "run_times": {"this_property": ["HSE06 single point with band energies (28 atoms, 48 k-points, bands at 2 k-points): 23 s on 16 vCPUs (AMD EPYC).", "r²SCAN+U single point with independent-particle optics (28 atoms, 168 k-points, 84-point k-mesh for the optics, 191 bands, k·p interpolation between the k-points): 51 s on 16 vCPUs (Intel Xeon).", "r²SCAN+U single point with independent-particle optics (28 atoms, 168 k-points, 1 k-point for the optics, 59 empty bands): 17 s on 16 vCPUs (AMD EPYC).", "Together these used 24 vCPU-minutes."]}}